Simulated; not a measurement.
{"formula": "Mg3CdTe4", "space_group": "P-43m", "property": "a dopant's or impurity's charge states, levels and formation energy", "of": {"defect": "B on Cd's site"}, "series": ["Guests on Cd's site in Mg3CdTe4 (P-43m)", "B on Cd's site in different crystals"], "results": {"r²SCAN+rVV10": {"method": {"name": "r²SCAN+rVV10 supercell at one k-point, searched from several starting structures in PBEsol, corrected for its size, and set against HSE06's band edges, with the energies of the states that are stable or nearly so from a larger supercell of 96 atoms", "program": "VASP 6.6.1 for the supercells and the alignment of the band edges, and our DFT code for the host's permittivities, gap in HSE06 and competing phases, with our own scripts for the search, the relaxations and the size correction", "known_error": "As it's run here, 16 levels of single donors were 0.12 eV from measured ones on average, or 39% of their mean depth. It gave no value for 4 more, which may be the harder ones. The tests of the method as it's run here weren't blind: the calculation, and our rules for which values count, were refined after results on those cases had been seen, though nothing was fitted to them. With earlier builds and no larger supercell, a blind test missed our pass mark on 20 donors, whose depths were 0.15 eV from measured ones on average (75% of the mean depth). Formation energies were checked only for 8 interstitial 3d metals in Si, and were 0.43 eV (16%) from measured ones on average, and mostly too low.", "formation_energies": "They are VASP's, all lowered by 0.01 eV, which is our DFT code's difference from it on single points at a charge of +1, each with its own elements. That is because VASP's PAW files here are lighter."}, "values": {"host_band_gap_in_HSE06_eV": 2.75, "stable_charges": null, "transition_levels": [{"charges": "+1/0", "above_valence_band_eV": null, "below_conduction_band_eV": null}, {"charges": "0/-1", "above_valence_band_eV": null, "below_conduction_band_eV": null}], "formation_energy_with_fermi_level_at_valence_band_top_eV": {"+1": 0.87, "0": null, "-1": 5.38}, "formation_energy_with_fermi_level_in_mid_gap_eV": null, "growth_for_these_energies": {"favours_the_defect": "most", "chemical_potentials_from_elements_at_0_K_eV": {"B": 0.0, "Cd": -0.94}, "in_equilibrium_with": ["elemental B", "solid CdTe from the Materials Project", "solid MgTe₂ from the Materials Project", "solid MgTe from the Materials Project"]}, "unpaired_electrons": {"+1": 0, "0": 1, "-1": 0}}, "bader_charges": {"method": "Bader's partition of r²SCAN+rVV10's density in our DFT code, on VASP's structures and spins, in units of e. They are usually much smaller than formal charges.", "by_the_cell's_charge": {"+1": {"guest": 0.16, "atom_that_it_replaces": 0.62, "nearest_neighbours": [{"element": "Te", "count": 4, "mean_charge": -1.05, "in_the_perfect_crystal": -1.36}]}, "−1": {"guest": -0.4, "atom_that_it_replaces": 0.62, "nearest_neighbours": [{"element": "Mg", "count": 1, "mean_charge": 1.61, "in_the_perfect_crystal": 1.6}, {"element": "Te", "count": 3, "mean_charge": -1.2, "in_the_perfect_crystal": -1.36}]}}}, "second_code": {"method": "Our DFT code repeated the stable states in r²SCAN+rVV10 as single points on VASP's structures and spins, with its own PAW files and its own energies of the elements. It then searched each for a lower electronic state, with the spin free and the atoms held. The structures, the band edges, any change in a larger supercell and any hydrogen-like estimate are taken from the first calculation, so those aren't checked. For a localised carrier only the closed shell at its structure was repeated, since its energy is taken from that.", "search_by_charge": {"+1": "It found no state more than 0.05 eV lower.", "−1": "It found no state more than 0.05 eV lower."}}}, "HSE06": {"method": {"name": "HSE06 supercell at one k-point, with the atoms relaxed from where r²SCAN+rVV10 left them after a search in PBEsol, and corrected for its size, with r²SCAN+rVV10's changes of energy in a larger supercell of 96 atoms", "program": "Our DFT code, after the semilocal runs in VASP 6.6.1, with our own scripts for the search, the relaxations and the size correction", "known_error": "As it's run here, 19 levels of single donors were 0.10 eV from measured ones on average, or 32% of their mean depth. It gave no value for 1 more, which may be the harder ones. The tests of the method as it's run here weren't blind: the calculation, and our rules for which values count, were refined after results on those cases had been seen, though nothing was fitted to them. With an earlier build of VASP, no larger supercell and the atoms held, a blind test missed our pass mark on 20 donors, whose depths were 0.13 eV from measured ones on average (59% of the mean depth)."}, "values": {"host_band_gap_eV": 2.75, "stable_charges": [1, -1], "further_charges_may_be_stable": true, "transition_levels": [{"charges": "+1/-1", "above_valence_band_eV": 2.32, "below_conduction_band_eV": 0.43}]}}, "DD-RSH-CAM": {"method": {"name": "DD-RSH-CAM supercell at one k-point, with the atoms relaxed from where r²SCAN+rVV10 left them after a search in PBEsol, and corrected for its size, with r²SCAN+rVV10's changes of energy in a larger supercell of 96 atoms", "program": "Our DFT code, after the semilocal runs in VASP 6.6.1, with our own scripts for the search, the relaxations and the size correction", "known_error": "As it's run here, 20 levels of single donors were 0.15 eV from measured ones on average, or 50% of their mean depth, and mostly too deep. The tests of the method as it's run here weren't blind: the calculation, and our rules for which values count, were refined after results on those cases had been seen, though nothing was fitted to them. With an earlier build of VASP, no larger supercell and the atoms held, a blind test missed our pass mark on 17 donors, whose depths were 0.19 eV from measured ones on average (79% of the mean depth)."}, "values": {"host_band_gap_eV": 3.36, "stable_charges": [1, -1], "further_charges_may_be_stable": true, "transition_levels": [{"charges": "+1/-1", "above_valence_band_eV": 2.65, "below_conduction_band_eV": 0.71}]}}}, "agreement": "The functionals HSE06 and DD-RSH-CAM agree that this defect can turn positive (a donor level) or negative (an acceptor level), and that it is stable at a charge of +1 and −1. A level counts here however deep it is, and needn't dope the crystal. Further charges may be stable in each. The defect has no settled list of charges in r²SCAN+rVV10. The one level that can be compared is (+1/−1): HSE06 and DD-RSH-CAM put it 84% and 79% of the way up their gaps, and differ by 5% of the gap. Levels that aren't settled in r²SCAN+rVV10 are left out of this comparison, and may differ more. These results aren't independent: the hybrids start from r²SCAN+rVV10's structures and spins, or from each other's, and try no other charge, and r²SCAN+rVV10 takes HSE06's band edges.", "formation_energy_from_the_elements_in_mid_gap": {"about": "The guest comes from its element at 0 K, and any atom that it replaces returns to its own, so no compound limits their chemical potentials. The Fermi level is in the middle of HSE06's gap, and each method has its own lowest charge there. The elements have r²SCAN's structures and magnetic orders in each method, but for weak moments and moves worth under 0.05 eV, and any change that r²SCAN found in a larger supercell is added in each. Unless it's noted otherwise, the r²SCAN and rev-vdW-DF2 values are VASP's, shifted by our DFT code's difference from it on single points in r²SCAN. The HSE06 value comes from the same code and supercells as its levels, with no dispersion forces. The rev-vdW-DF2 value comes from single points in VASP on r²SCAN's structures and spins, at each charge within 0.5 eV of the lowest in r²SCAN. HSE06's and rev-vdW-DF2's formation energies haven't been checked against measurements.", "r²SCAN+rVV10": {"no_value": "It isn't settled in this method."}, "HSE06": {"program": "our DFT code", "charge": 1, "energy_eV": 3.22, "by_charge_with_fermi_level_at_valence_band_top_eV": {"+1": 1.84, "−1": 6.48}}, "rev-vdW-DF2": {"no_value": "It isn't settled in this method."}}, "explaining_quantities": {"about": "These are for the first supercell, and the charges that came out stable, except those whose energy is only an estimate. Each functional relaxes from the last one's structure, and stops once it's predicted to gain under 8 meV more (16 in r²SCAN, after its first step), so distances may be a few hundredths of an Å off its own minimum, or still the last one's. One k-point can split bonds that should be equal, by as much as 6% for a soft centre in a narrow gap, and so a splitting of that size doesn't show a real distortion. A guest's move off its site may be false too. Orbitals are Kohn–Sham ones at the supercell's one k-point, which misses the band edges, and count from that functional's own valence-band top with no correction for the cell's charge, so they aren't transition levels. The nearest atoms needn't all be bonded.", "host_band_edges_on_r²SCAN+rVV10's_structure_with_the_mean_potentials_aligned": {"r²SCAN+rVV10": {"valence_band_top_eV": 0.0, "conduction_band_bottom_eV": 2.4}, "HSE06": {"valence_band_top_eV": -0.29, "conduction_band_bottom_eV": 2.46}}, "host_static_permittivity_in_r²SCAN_principal_values": [7.9, 7.9, 7.9], "r²SCAN+rVV10": {"moments_and_shares": "within VASP's atomic spheres", "nearest_atoms_of_the_replaced_atom_Å": {"Te": [2.83, 2.83, 2.83, 2.83]}, "by_charge": {"+1": {"is_settled": false, "no_atom_moved_in_this_functional": true, "nearest_atoms_Å": {"Te": [2.35, 2.35, 2.35, 2.36]}, "guest_off_its_site_Å": 0.03, "largest_move_of_a_host_atom_Å": 0.5, "the_cell's_moment_μB": 0, "highest_filled_orbital": {"eV": -0.28, "percent_on_the_guest": 0}, "lowest_empty_orbital": {"eV": 2.28, "percent_on_the_guest": 35}}, "0": {"is_settled": false, "nearest_atoms_Å": {"Te": [2.45, 2.45, 2.46, 2.46]}, "guest_off_its_site_Å": 0.02, "largest_move_of_a_host_atom_Å": 0.39, "percent_of_the_trapped_carrier_on_the_guest": 36}, "-1": {"is_settled": false, "no_atom_moved_in_this_functional": true, "nearest_atoms_Å": {"Te": [2.4, 2.41, 2.49], "Mg": [2.43]}, "guest_off_its_site_Å": 1.66, "largest_move_of_a_host_atom_Å": 0.94, "the_cell's_moment_μB": 0, "highest_filled_orbital": {"eV": 0.87, "percent_on_the_guest": 36}, "lowest_empty_orbital": {"eV": 2.86, "percent_on_the_guest": 29}}}}, "HSE06": {"moments_and_shares": "Hirshfeld's and Voronoi's, in our DFT code", "nearest_atoms_of_the_replaced_atom_Å": {"Te": [2.83, 2.83, 2.83, 2.83]}, "by_charge": {"+1": {"nearest_atoms_Å": {"Te": [2.34, 2.34, 2.34, 2.34]}, "guest_off_its_site_Å": 0.03, "largest_move_of_a_host_atom_Å": 0.51, "the_cell's_moment_μB": 0, "highest_filled_orbital": {"eV": -0.29, "percent_on_the_guest": 0}, "lowest_empty_orbital": {"eV": 2.84, "percent_on_the_guest": 17}}, "-1": {"nearest_atoms_Å": {"Te": [2.4, 2.41, 2.49], "Mg": [2.43]}, "guest_off_its_site_Å": 1.66, "largest_move_of_a_host_atom_Å": 0.94, "the_cell's_moment_μB": 0, "highest_filled_orbital": {"eV": 0.9, "percent_on_the_guest": 33}, "lowest_empty_orbital": {"eV": 3.31, "percent_on_the_guest": 18}}}}, "DD-RSH-CAM": {"moments_and_shares": "Hirshfeld's and Voronoi's, in our DFT code", "nearest_atoms_of_the_replaced_atom_Å": {"Te": [2.84, 2.84, 2.84, 2.84]}, "by_charge": {"+1": {"nearest_atoms_Å": {"Te": [2.34, 2.34, 2.34, 2.34]}, "guest_off_its_site_Å": 0.03, "largest_move_of_a_host_atom_Å": 0.52, "the_cell's_moment_μB": 0, "highest_filled_orbital": {"eV": -0.3, "percent_on_the_guest": 0}, "lowest_empty_orbital": {"eV": 3.37, "percent_on_the_guest": 17}}, "-1": {"nearest_atoms_Å": {"Te": [2.4, 2.41, 2.5], "Mg": [2.43]}, "guest_off_its_site_Å": 1.67, "largest_move_of_a_host_atom_Å": 0.93, "the_cell's_moment_μB": 0, "highest_filled_orbital": {"eV": 0.91, "percent_on_the_guest": 32}, "lowest_empty_orbital": {"eV": 3.88, "percent_on_the_guest": 19}}}}}, "structure": {"host": {"relaxed_in": "r²SCAN+rVV10", "relaxed_by": "our DFT code", "cell": {"a": 6.458}, "sites": [["Mg", "3c", 0, 0.5, 0.5], ["Cd", "1a", 0, 0, 0], ["Te", "4e", 0.2529, 0.2529, 0.2529]], "starting_structure": "an ordered model of a disordered alloy, made by putting other elements into a structure from the Materials Project or the Crystallography Open Database and relaxing it with the learned potential PET-OMat"}, "defect_in_r²SCAN+rVV10": {"supercell_vectors_Å": [[6.458, -6.458, 6.458], [6.458, -6.458, -6.458], [6.458, 12.917, 0.0]], "the_16_nearest_atoms_from_the_guest_by_charge_Å": {"+1, not settled": [["Te", -1.36, 1.35, -1.36], ["Te", -1.35, -1.36, 1.35], ["Te", 1.37, 1.35, 1.36], ["Te", 1.36, -1.36, -1.36], ["Mg", -3.16, 0.06, 3.13], ["Mg", -0.06, 3.16, 3.12], ["Mg", 0.06, 3.14, -3.15], ["Mg", 0.08, -3.18, 3.12], ["Mg", -3.15, -0.06, -3.16], ["Mg", -0.05, -3.15, -3.15], ["Mg", 3.18, -0.08, 3.13], ["Mg", 3.16, 0.05, -3.16], ["Mg", 3.17, 3.14, -0.07], ["Mg", -3.16, -3.16, -0.07], ["Mg", -3.15, 3.18, 0.05], ["Mg", 3.16, -3.19, 0.04]], "0, not settled": [["Te", 1.42, 1.42, 1.41], ["Te", -1.42, -1.42, 1.41], ["Te", -1.41, 1.42, -1.42], ["Te", 1.42, -1.42, -1.43], ["Mg", -0.03, 3.16, 3.12], ["Mg", -3.16, 0.03, 3.13], ["Mg", 0.03, -3.16, 3.12], ["Mg", 3.16, -0.02, 3.13], ["Mg", -3.16, -3.15, -0.02], ["Mg", 0.0, -3.15, -3.16], ["Mg", 3.16, 3.15, -0.01], ["Mg", 0.0, 3.16, -3.16], ["Mg", -3.15, 0.01, -3.16], ["Mg", 3.15, 0.0, -3.17], ["Mg", 3.16, -3.17, -0.01], ["Mg", -3.16, 3.18, -0.03]], "-1, not settled": [["Te", -0.47, -0.54, 2.3], ["Te", 2.33, -0.5, -0.37], ["Mg", -1.7, 0.45, -1.67], ["Te", -0.36, 2.45, -0.26], ["Mg", 0.82, -2.11, -2.06], ["Mg", -2.22, -2.26, 0.97], ["Te", -0.65, -3.96, -0.58], ["Te", -3.96, -0.72, -0.56], ["Te", -0.67, -0.73, -3.96], ["Te", 2.48, 2.45, 2.55], ["Mg", 4.06, 0.95, -2.13], ["Mg", -2.19, 0.98, 4.04], ["Mg", 0.93, 4.08, -2.16], ["Mg", 1.08, -2.29, 4.0], ["Mg", 4.05, -2.33, 1.08], ["Mg", -2.26, 4.11, 1.03]]}}}, "notes": {"on all the methods": ["Charges from +1 to −1 were calculated, in a supercell of 48 atoms whose images lie 11.2 Å apart. There, at one mean-value k-point, away from Γ, VASP relaxed 34 defect structures with PBEsol, and then, with r²SCAN+rVV10, the best at each charge that the defect held. A relaxation stops, often at its first step in the second functional, once it is predicted to gain under 4 meV more in the first or 8 meV in the second (16 after its first step), and that gain is counted. One that runs out of steps may have up to 50 meV left. The size correction (after Kumagai and Oba) uses a static permittivity of 7.9. Of the structures in PBEsol, 20 began from random distortions, at charges of +1, 0 and −1. Where PBEsol left other forms near the best there, the lowest few were relaxed in r²SCAN+rVV10 too. Last, two in PBEsol began from the best structure of a nearby charge. That stage, with its finds carried to nearby charges, lowered the first supercell's own state by 0.42 eV at −1.", "Only the nearest neighbours are listed, so longer bonds may be left out.", "Every value leaves out spin–orbit coupling, which in r²SCAN+rVV10 narrows the host's gap by 0.26 eV (11%).", "The host was relaxed with its symmetry kept. On a coarser k-mesh that both codes took, VASP's gap with the supercell's PAW files differs from our DFT code's in HSE06 by −0.081 eV (−3.0%), and in DD-RSH-CAM by −0.085 eV (−2.5%). The conduction-band bottom is set by our DFT code's gap, so depths below it from VASP's cells would change by as much against VASP's own.", "DD-RSH-CAM's share of exact exchange comes from the electronic permittivity in r²SCAN, and wasn't made self-consistent. Fitted to the screening in the random-phase approximation on r²SCAN's bands, its inverse range is 1.11 Å⁻¹.", "The search can still miss a lower structure. In 91 settled defects of a random sample, twelve further random starting structures at each charge that they held lowered the least energy at some Fermi level by over 0.1 eV in 11, in r²SCAN's first supercell. The median of those falls was 0.4 eV (17% of the gap), and the largest 1.9 eV. Counting unstable charges too, 27 of 424 states fell by over 0.1 eV. This record's values include no such further random structures.", "At a charge of −1, the stage with random starts replaced the search's earlier state, for a gain of under 0.5 eV. That earlier state didn't go on to any larger supercell or hybrid, where it could be the lower. ", "To scale any error here, 0.1 eV is 3.6% of this crystal's gap in HSE06. The tests and other runs of ours that the methods' notes cite mostly used earlier builds of the programs."], "on r²SCAN+rVV10": ["Aligned by the mean electrostatic potential, HSE06's valence-band top lies 0.29 eV below r²SCAN+rVV10's, and its conduction-band bottom 0.06 eV above r²SCAN+rVV10's, whose gap is 2.40 eV with the supercell's settings. Unless it is said below, a deep level stays put while those edges move, so its depth changes by that edge's shift.", "With r²SCAN+rVV10, VASP also relaxed the states that are stable or nearly so in a larger supercell, of 96 atoms whose images lie 15.8 Å apart, and corrected them likewise. That changed their energies by +0.03 eV at +1, −0.02 eV at 0, −0.03 eV at 0 with the electron trapped and −0.05 eV at −1. The results include those changes, while the structures and the relaxation that follows a capture are the first cell's. Any other charge takes the change of the nearest one that was repeated without a trapped carrier. Counting from the valence-band top, the first cell alone gave (+1/0) at 2.01 eV; (0/−1) unsettled at 2.57 eV. Not all of that is settled.", "The charges' crossing (+1/−1) lies 2.25 eV above the valence-band top.", "At a charge of +1, it has 4 Te at 2.35 Å, where Cd had 4 Te at 2.83 Å. At a charge of −1, it has 3 Te at 2.40 to 2.49 Å and 1 Mg at 2.43 Å, where Cd had 4 Te at 2.83 Å (of which 1 Te is now 4.32 Å away), and lies 1.7 Å off the site, and one Mg atom has moved 0.9 Å towards the defect's site. At a charge of 0 the defect has the localised electron. 36% of its orbital is on one B, with 46% in all on four Te nearby. The B's 4 bonds to Te, of 2.35 Å, lengthen by 0.10 Å.", "These energies put the crystal 1 meV per atom above its competing phases of other formulas, which is within the functional's error, so it is taken as level with them, which narrows the chemical potentials' range or fixes them.", "The following capture's numbers are only for information, and aren't settled, since the energy of one of its two charges isn't. At a charge of 0 the defect can capture a hole from the valence-band top, which frees 1.95 eV. The atoms then move, by 3.0 amu^½ Å in mass-weighted distance, and give 0.35 eV to phonons, so the emission peaks at 1.60 eV. Of that relaxation, 0.08 eV is the correction for the cell's size, mostly for the ions' polarisation beyond it. The motion and its forces are only those within the cell. By the forces that set off that motion, the phonons' mean energy is 23 meV, and so the Huang–Rhys factor is 15. That makes the band 0.21 eV wide at half its height in the cold, and 0.33 eV at 300 K. The two states' parabolas cross 1.8 eV up, which is the classical barrier to capture without light. Any error in HSE06's gap passes into these energies.", "The search stops at a charge of −1, though the defect may have room for more electrons. So a level may be missing, and the formation energy too high where the Fermi level is high.", "At a charge of 0 the electron is loosely trapped. In our tests such ones came out up to 1.1 eV deeper than in HSE06, so that charge's energy and levels aren't settled. That charge may be the lowest in mid-gap, so the energy there isn't settled.", "These numbers aren't settled, and are only for information. The charges that came out stable are +1, 0 and −1. With the Fermi level at the valence-band top, the formation energy came out at 2.83 eV at a charge of 0. A localised carrier's energy is from an orbital of the distorted cell without it, and moves with its band edge from r²SCAN to HSE06. Counted from the valence-band top, the runs put the level (+1/0) at 1.95 eV and the level (0/−1) at 2.55 eV. In mid-gap the formation energy came out at 2.25 eV.", "HSE06 often makes so wide a gap too narrow, by a few tenths of an eV or, in the widest, by over 2 eV, so levels may lie further from one edge or both than is given, and one just inside the true gap may be missed. The edges' error also passes into the formation energies of charged states, and of those with a shallow or localised carrier.", "The chemical potentials rest on energies at 0 K in r²SCAN+rVV10, by our DFT code, of the elements, the host and any competing phases, each relaxed within its symmetry and searched for lower magnetic states in small cells. Those phases were picked from lists of known and predicted crystals by earlier calculations and learned potentials' estimates, so one may have been missed. Unmeasured cells that seem to be only the host with a little of the guest weren't counted."], "on HSE06": ["Our DFT code then relaxed the perfect cell and four of the defect's structures in HSE06, on the same lattice but without dispersion forces. The perfect cell's atoms hardly moved. The valence-band top and the gap of 2.75 eV are HSE06's by our DFT code for the crystal's own cell, whose atoms were relaxed likewise, but on a k-mesh and with its symmetry kept. That hardly changed the gap.", "At each structure's end our DFT code searched for a lower electronic state, with the net spin free. The atoms were held in that search, so it can miss a state that is lower only once they have moved. For the states that count it found none more than 0.03 eV lower.", "With r²SCAN+rVV10, VASP also relaxed the states that are stable or nearly so in a larger supercell, of 96 atoms whose images lie 15.8 Å apart, and corrected them likewise. That changed their energies by +0.03 eV at +1, −0.03 eV at 0 and −0.05 eV at −1. HSE06 wasn't run in that cell, and its energies at those charges are given the same changes. Any other charge takes the change of the nearest one that was repeated without a trapped carrier. Where its own electron is spread and not trapped, that state takes the change of the one without it.", "As the Fermi level rises through the gap, the defect's charge goes from +1 to −1. (+1/−1) lies 2.32 eV above the valence-band top and 0.43 eV below the conduction-band bottom. It takes more than one electron at once, but there the charge 0 lies 0.05 eV higher, so near that a negative U isn't shown.", "Counting from the valence-band top, the study from r²SCAN+rVV10's energies, in the same gap, has (+1/0) at 1.95 eV; (0/−1) unsettled at 2.55 eV. That study's energy at a charge of 0 isn't plain r²SCAN's, whose self-interaction tends to spread a carrier. The trapped electron's energy is taken from its orbital, as calculated in the same structure without that carrier. Not all of that study's levels are settled.", "At a charge of +1, it has 4 Te at 2.34 Å, where Cd had 4 Te at 2.83 Å. At a charge of −1, it has 3 Te at 2.40 to 2.49 Å and 1 Mg at 2.43 Å, where Cd had 4 Te at 2.83 Å (of which 1 Te is now 4.35 Å away), and lies 1.7 Å off the site, and one Mg atom has moved 0.9 Å towards the defect's site.", "The defect's own relaxation in HSE06 gained 0.01 eV at +1, 0.01 eV at 0 and 0.01 eV at −1. With self-interaction taken out, the study in r²SCAN traps an electron 0.80 eV from the conduction-band bottom, at a charge of 0. Methods can differ by half an eV or more on such a carrier, even on one structure.", "The following capture's numbers are only for information, and aren't settled, since one of its two states isn't counted as stable. At a charge of −1 the defect can capture a hole from the valence-band top, which frees 2.26 eV. The atoms then rearrange, by 9.6 amu^½ Å in mass-weighted distance, and give 1.23 eV to phonons, so the emission peaks at 1.04 eV. Of that relaxation, 0.09 eV is the correction for the cell's size, mostly for the ions' polarisation beyond it. The motion and its forces are only those within the cell. An atom moves by 1.5 Å or more, even to the nearest copy of the final structure. Any error in HSE06's gap passes into these energies. So this capture's relaxation probably includes a step from one well to another, which one pair of parabolas doesn't describe, and no phonon energy, Huang–Rhys factor, barrier or width is given. This capture is at the level (0/−1), 2.26 eV above the valence-band top and 0.49 eV below the conduction-band bottom. That isn't among the levels above, since the state at a charge of 0 misses being stable by 0.05 eV where it comes nearest. In that state, with one unpaired electron and 67% of the atoms' spin on one B and four Te, it has 4 Te at 2.44 Å, where Cd had 4 Te at 2.83 Å.", "The search stops at a charge of −1, though the defect may have room for more electrons. So a level may be missing where the Fermi level is high.", "HSE06 often makes so wide a gap too narrow, by a few tenths of an eV or, in the widest, by over 2 eV, so levels may lie further from one edge or both than is given, and one just inside the true gap may be missed."], "on DD-RSH-CAM": ["Our DFT code then relaxed the perfect cell and four of the defect's structures in DD-RSH-CAM, on the same lattice but without dispersion forces. The perfect cell's atoms moved by up to 0.01 Å, which gained 0.00 eV, and the defect's structures were given the same moves beforehand. The valence-band top and the gap of 3.36 eV are DD-RSH-CAM's by our DFT code for the crystal's own cell, whose atoms were relaxed likewise, but on a k-mesh and with its symmetry kept. That narrowed the gap by 0.01 eV. DD-RSH-CAM's share of exact exchange falls from 100% at short range to 18% at long range, which is the inverse of the crystal's electronic permittivity, and is half way between at 0.4 Å.", "At each structure's end our DFT code searched for a lower electronic state, with the net spin free. The atoms were held in that search, so it can miss a state that is lower only once they have moved. For the states that count it found none more than 0.03 eV lower.", "With r²SCAN+rVV10, VASP also relaxed the states that are stable or nearly so in a larger supercell, of 96 atoms whose images lie 15.8 Å apart, and corrected them likewise. That changed their energies by +0.03 eV at +1, −0.03 eV at 0 and −0.05 eV at −1. DD-RSH-CAM wasn't run in that cell, and its energies at those charges are given the same changes. Any other charge takes the change of the nearest one that was repeated without a trapped carrier. Where its own electron is spread and not trapped, that state takes the change of the one without it.", "As the Fermi level rises through the gap, the defect's charge goes from +1 to −1. (+1/−1) lies 2.65 eV above the valence-band top and 0.71 eV below the conduction-band bottom. It takes more than one electron at once, but there the charge 0 lies 0.02 eV higher, so near that a negative U isn't shown.", "Counting from the valence-band top, the study from r²SCAN+rVV10's energies, in HSE06's gap of 2.8 eV, has (+1/0) at 1.95 eV; (0/−1) unsettled at 2.55 eV. That puts (+1/0) 0.80 eV below HSE06's conduction-band bottom. That study's energy at a charge of 0 isn't plain r²SCAN's, whose self-interaction tends to spread a carrier. The trapped electron's energy is taken from its orbital, as calculated in the same structure without that carrier. Not all of that study's levels are settled.", "At a charge of +1, it has 4 Te at 2.34 Å, where Cd had 4 Te at 2.83 Å. At a charge of −1, it has 3 Te at 2.40 to 2.50 Å and 1 Mg at 2.43 Å, where Cd had 4 Te at 2.83 Å (of which 1 Te is now 4.37 Å away), and lies 1.7 Å off the site, and one Mg atom has moved 0.9 Å towards the defect's site.", "The defect's own relaxation in DD-RSH-CAM gained 0.01 eV at +1, 0.00 eV at 0 and 0.01 eV at −1. With self-interaction taken out, the study in r²SCAN traps an electron 0.80 eV from the conduction-band bottom, at a charge of 0. Methods can differ by half an eV or more on such a carrier, even on one structure.", "The following capture's numbers are only for information, and aren't settled, since one of its two states isn't counted as stable. At a charge of −1 the defect can capture a hole from the valence-band top, which frees 2.62 eV. The atoms then rearrange, by 9.5 amu^½ Å in mass-weighted distance, and give 1.30 eV to phonons, so the emission peaks at 1.32 eV. Of that relaxation, 0.09 eV is the correction for the cell's size, mostly for the ions' polarisation beyond it. The motion and its forces are only those within the cell. An atom moves by 1.5 Å or more, even to the nearest copy of the final structure. Any error in DD-RSH-CAM's gap passes into these energies. So this capture's relaxation probably includes a step from one well to another, which one pair of parabolas doesn't describe, and no phonon energy, Huang–Rhys factor, barrier or width is given. This capture is at the level (0/−1), 2.62 eV above the valence-band top and 0.73 eV below the conduction-band bottom. That isn't among the levels above, since the state at a charge of 0 misses being stable by 0.02 eV where it comes nearest. In that state, with one unpaired electron and 68% of the atoms' spin on one B and four Te, it has 4 Te at 2.43 Å, where Cd had 4 Te at 2.83 Å.", "The search stops at a charge of −1, though the defect may have room for more electrons. So a level may be missing where the Fermi level is high."]}, "run_times": ["HSE06 single point, with a search for lower states, in our DFT code, 2 runs (48 atoms): 553 to 728 s each on 8 vCPUs (Intel Xeon).", "HSE06 relaxation, with a search for lower states, in our DFT code, 5 runs (48 atoms): 159 to 910 s each on 8 vCPUs (Intel Xeon).", "HSE06 band edges of the host in our DFT code (8 atoms): 6 s on 16 vCPUs (AMD EPYC).", "HSE06 relaxation of the host's own cell in our DFT code (8 atoms): 12 s on 8 vCPUs (Intel Xeon).", "HSE06 band edges of the host in our DFT code (8 atoms): 13 s on 8 vCPUs (Intel Xeon).", "DD-RSH-CAM single point, with a search for lower states, in our DFT code, 2 runs (48 atoms): 764 to 824 s each on 8 vCPUs (Intel Xeon).", "DD-RSH-CAM relaxation, with a search for lower states, in our DFT code, 5 runs (48 atoms): 384 to 2,572 s each on 8 vCPUs (Intel Xeon).", "DD-RSH-CAM band edges of the host in our DFT code (8 atoms): 9 s on 16 vCPUs (AMD EPYC).", "DD-RSH-CAM relaxation of the host's own cell in our DFT code (8 atoms): 51 s on 8 vCPUs (Intel Xeon).", "DD-RSH-CAM band edges of the host in our DFT code (8 atoms): 52 s on 8 vCPUs (Intel Xeon).", "HSE06 single point of a reference in our DFT code, 2 runs (2 to 12 atoms): 17 to 18 s each on 8 vCPUs (AMD EPYC).", "r²SCAN+rVV10 single point, with a search for lower states, in our DFT code, 4 runs (48 atoms): 60 to 153 s each on 8 vCPUs (Intel Xeon).", "r²SCAN+rVV10 single point of a reference in our DFT code, 2 runs (2 to 12 atoms): 4 s each on 8 vCPUs (AMD EPYC)."]}